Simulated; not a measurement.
{"formula": "CoPdZn2", "space_group": "P4/mmm", "property": "Bader charges", "method": {"name": "r²SCAN, with Bader's analysis of the density", "program": "our DFT code", "known_error": "In our tests on over 100 crystals, our DFT code's and VASP's mean charges of an element differed by 0.01 e in the median, and by about 0.3 e at most, in perchlorates, where our DFT code's match a calculation with all the electrons."}, "notes": ["A Bader charge is not an oxidation state: in a salt it's usually smaller, and in an alloy it also counts how the atoms share the space.", "Our own script averages the atoms' charges, and gives any maximum of the density on a bond between two like atoms of a non-metal or metalloid to those atoms.", "Electrons between the atoms, as in an electride, count as an atom's unless the density has a maximum there.", "The remaining notes are on the crystal's structure and ground state.", "r²SCAN puts the magnetic metals Cr, Fe and Co too low in energy beside many of their compounds, so one that has been made can seem unstable, most of all where that element is among its competing phases.", "r²SCAN can give a metal moments that are too large, or that the real one lacks, and can choose the wrong order."], "structure": {"cell": {"a": 2.842, "c": 6.482}, "sites": [["Co", "1a", 0, 0, 0], ["Pd", "1b", 0, 0, 0.5], ["Zn", "2h", 0.5, 0.5, 0.2397]], "relaxed_in": "r²SCAN", "starting_structure": "a calculated one from the Alexandria database"}, "values": {"mean_charges_e": {"Co": -0.04, "Pd": -0.48, "Zn": 0.26}, "mean_basin_volumes_Å3": {"Co": 12.7, "Pd": 16.3, "Zn": 11.7}}, "ground_state": {"method": "r²SCAN", "program": "our DFT code", "energy_above_hull_meV_per_atom": 78, "magnetic_order": "ferromagnetic"}, "run_times": {"this_property": ["Our DFT code, r²SCAN single point with Bader charges (4 atoms, 4,624 k-points, spin-polarised): 95 s on 4 vCPUs (AMD EPYC)."]}}